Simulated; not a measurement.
{"formula": "CoPtZnAl", "space_group": "F-43m", "property": "relaxed structure and formation energy", "method": {"name": "r²SCAN", "program": "our DFT code", "known_error": "On magnetic metals in our tests, it missed measured formation enthalpies by 0.08 eV per atom and volumes by 2% on average. Its competing phases and elements may have used any of our builds. Put on one zero, their energies agreed within 0.13 meV per atom in nine of ten, but about one magnetic run in fifty ended in another state."}, "notes": ["A learned potential took the relaxation's first steps, and DFT finished it. No distortion of lower symmetry was looked for, except any that an order of spins or orbitals brings, so the crystal may be unstable against one.", "The values with spin–orbit coupling rest on a further run, with no atom moved and the spins started along c. All the others leave it out. In our tests on six compounds, our DFT code and VASP differed by 0.01 eV per atom on average in the coupling's effect on the formation energy.", "The hull is built from a list of measured and predicted phases of these elements, in the same method. Most of those were relaxed by a learned potential and then loosely by DFT, which in a few left the potential's cell as it was.", "In our tests the cohesive energies of 22 transition metals missed by 0.4 eV per atom on average, and a compound carries its elements' errors in proportion.", "The states at the Fermi level are averaged over about 0.1 eV.", "Our list of phases has no other structure of this formula, so none was compared.", "r²SCAN puts the magnetic metals Cr, Fe and Co too low in energy beside many of their compounds, so one that has been made can seem unstable, most of all where that element is among its competing phases. In our tests, the formation energies of CoSb, Co₂P, Zr₂Co, HfCo₂, FeGe, FeSi and Cr₃Si lay about 0.1 to 0.2 eV per atom above measured ones, but those of Pt's alloys with Cr or Fe (CrPt₃, FePt, FePt₃ and Fe₃Pt) lay about as far below.", "r²SCAN can give a metal moments that are too large, or that the real one lacks, and can choose the wrong order."], "caution": "Some of these results are doubtful; see the notes after them.", "structure": {"cell": {"a": 5.948}, "sites": [["Co", "4a", 0, 0, 0], ["Pt", "4b", 0.5, 0.5, 0.5], ["Zn", "4c", 0.25, 0.25, 0.25], ["Al", "4d", 0.75, 0.75, 0.75]], "relaxed_in": "r²SCAN", "before_relaxation": {"source": "a calculated one from the Open Quantum Materials Database", "space_group": "F-43m", "cell": {"a": 5.958}, "sites": [["Co", "4a", 0, 0, 0], ["Pt", "4b", 0.5, 0.5, 0.5], ["Zn", "4c", 0.25, 0.25, 0.25], ["Al", "4d", 0.75, 0.75, 0.75]]}}, "values": {"formation_energy_eV_per_atom": -0.592, "energy_above_hull_meV_per_atom": 14, "cohesive_energy_eV_per_atom": 4.46, "band_gap_eV": 0.0, "states_at_fermi_level_per_eV_per_atom": 0.21, "unenhanced_sommerfeld_coefficient_mJ_per_K2_per_mol_of_atoms": 0.49, "density_g_per_cm3": 10.93, "volume_Å3_per_atom": 13.15, "magnetic_order": "antiferromagnetic", "kind_of_order_is_decided_in_this_method": true, "net_moment_μB_per_formula_unit": 0.0, "formation_energy_with_spin_orbit_eV_per_atom": -0.581, "band_gap_with_spin_orbit_eV": 0.0, "states_at_fermi_level_with_spin_orbit_per_eV_per_atom": 0.21, "dimensions_of_bonding": 3, "is_polar": false, "nearest_neighbours_Å": {"Co–Al": 2.58, "Co–Zn": 2.58, "Pt–Zn": 2.58}, "neighbours": {"Co": "4 Zn at 2.58 Å, 4 Al at 2.58 Å and 6 Pt at 2.97 Å", "Pt": "4 Zn at 2.58 Å, 4 Al at 2.58 Å and 6 Co at 2.97 Å", "Zn": "4 Pt at 2.58 Å, 4 Co at 2.58 Å and 6 Al at 2.97 Å", "Al": "4 Co at 2.58 Å, 4 Pt at 2.58 Å and 6 Zn at 2.97 Å"}, "lowest_mixture_of_other_formulas": [{"formula": "PtAl", "space_group": "P2_13", "share_of_atoms": 0.333, "formation_energy_eV_per_atom": -1.11, "structure_is_from": "the Materials Project"}, {"formula": "PtZn3", "space_group": "I4/mmm", "share_of_atoms": 0.333, "formation_energy_eV_per_atom": -0.441, "structure_is_from": "the Materials Project"}, {"formula": "CoAl", "space_group": "Pm-3m", "share_of_atoms": 0.167, "formation_energy_eV_per_atom": -0.537, "structure_is_from": "the Materials Project"}, {"formula": "Co", "share_of_atoms": 0.167}], "energy_above_that_mixture_meV_per_atom": 14}, "notes_on_the_results": {"notes": ["The formation energy is relative to ferromagnetic fcc Co (lower in r²SCAN than its usual form), fcc Pt, hcp Zn and fcc Al.", "In its magnetic order, a distortion strains the crystal by up to 1.9%, which is averaged out in the structure that is given.", "Its electrons could fill whole bands, but these overlap the next by at least 1.42 eV."]}, "run_times": {"relaxation_and_ground_state": ["The learned potential PET-OMat, first guess at the structure, which DFT may not use (4 atoms): 11 s on 4 vCPUs (AMD EPYC).", "Our DFT code, r²SCAN single point, 5 runs: from 5 s (4 atoms, 1,024 k-points, light settings) to 21 s (8 atoms, 512 k-points, spin-polarised, light settings) on 4 vCPUs (AMD EPYC), summing to 58 s.", "Our DFT code, r²SCAN single point, 4 runs (spin-polarised): from 12 s (16 atoms, 256 k-points, light settings) to 45 s (16 atoms, 1,024 k-points) on 16 vCPUs (AMD EPYC), summing to 89 s.", "Our DFT code, r²SCAN relaxation (4 atoms, 9×9×9 k-mesh, spin-polarised, 4 steps): 12 s on 4 vCPUs (AMD EPYC).", "Our DFT code, r²SCAN relaxation, 3 runs (spin-polarised): from 11 s (4 atoms, 16×16×16 k-mesh, 2 steps) to 21 s (16 atoms, 200 k-points, 5 steps) on 16 vCPUs (AMD EPYC), summing to 52 s.", "Our DFT code, r²SCAN single point with band energies (16 atoms, 1,024 k-points, bands at 112 k-points, spin-polarised): 56 s on 16 vCPUs (AMD EPYC).", "Our DFT code, r²SCAN single point with density of states (16 atoms, 5×5×5 k-mesh, 10×10×10 k-mesh for the density of states, spin-polarised): 25 s on 16 vCPUs (AMD EPYC).", "Our DFT code, r²SCAN+SOC single point with density of states (16 atoms, 5×5×5 k-mesh, 10×10×10 k-mesh for the density of states): 57 s on 16 vCPUs (AMD EPYC).", "Together these used 80 vCPU-minutes."]}}